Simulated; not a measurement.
{"series": "P in place of the X (X is the site's own atom), at the dangling bond that H114 leaves in a stack of HfO₂/SiO₂ on Si(001), and in stacks of the same bonding, by the channel's share of Ge", "what_changes": "the channel's share of Ge", "about": "These values are gathered from the members' own records, and the series may have further members that aren't given here. A pair of members is compared in the methods that have both. The methods disagree on it if two put it in opposite orders, each by more than any stated margin, and it's otherwise too close to tell if one is within that margin. Signs are counted likewise. A percentage is null where the mean size is within the margin. Agreement between methods doesn't show that they're right.", "quantities": [{"quantity": "the energy that passivation takes up, in eV, with atoms exchanged with their elements and the Fermi level at mid-gap in the material that each member names", "methods_and_checks": [{"for": ["0%: a dangling bond on Si, backed by two Si and one O, with Si"], "about": "Plane-wave PAW DFT, with waves that fade out about a cutoff of 510 eV and end at 561, the one k-point (¼, ¼, ¼) and 0.01 eV of Gaussian smearing. The meta-GGA r²SCAN and the screened hybrid HSE06 each relaxed all the atoms, at a fixed lattice. The learned potential PET-MAD proposed the forms. Each defect is in its lowest held charge, and a group such as OH is whole unless a note says otherwise. A layer's band edges are calculated apart, in the same functional on a k-mesh, and lined up by the potential at its inner atoms. They are the bulk material's, and lack a thin layer's confinement, though a monolayer's are those of the lone sheet. A crystal's have r²SCAN's shift from spin–orbit coupling, which nothing else has, and a glass's lie in the tails of its bands. Against 10 measured activation energies of H₂'s reaction with dangling bonds and of the H's loss, with zero-point terms, HSE06 was 0.35 eV off on average (16% of their size). That missed our marks, but beat predicting no change between like cases. The others' mean misses were: HISS 0.36 eV (17%), r²SCAN 0.39 eV (18%). At the Si and Ge of a channel, its barriers counted from H₂ in the gas were on average 0.33 eV too low (21%), and its energies to free an H atom 0.48 eV too high (18%). Some of the measured barriers count from H₂ dissolved in the oxide, which could move that first error by 0.1 eV (6%) either way. Those are all in Si, SiGe, SiC or SiO₂, and no other material's, passivant's or step's energy was checked. r²SCAN's anharmonic X–H stretches were on average 2.6% from 12 measured ones, some of them on free surfaces. That failed our check, as it did no better between like cases than predicting no change. Against 10 measured levels of dangling bonds at Si and SiC under SiO₂, HSE06 was 0.58 eV off on average (28% of the gap). That failed our check, as it did no better between like cases than predicting no change. On Si its +1/0 levels were on average 0.31 eV too low (28%), and its 0/−1 levels 0.13 eV too high (12%). On SiC those of a C adatom over a second-layer C, which may not be the measured centre, were 2.01 eV too high (62%). Against 46 measured levels of main-group defects in bulk crystals, placed in the middle of such stacks' channels, HSE06 gave a value for 43, and was 0.13 eV off on average (7% of the gap). That missed our marks, but beat predicting no change between like cases. Against 24 measured levels of transition metals placed likewise, HSE06 was 0.18 eV off on average (13% of the gap). That passed our check. Against 9 measured levels in insulators, which are less surely assigned, HSE06 gave a value for 7, and was 0.54 eV off on average (8% of the insulator's calculated gap), mostly too low. That missed our marks, but beat predicting no change between like cases. Against 36 measured valence offsets at insulators, HSE06 was 0.73 eV off on average (36% of their size), mostly too low. That missed our marks, but beat predicting no change between like cases. HSE06's isotropic hyperfine couplings were a median of 22% from 9 measured ones. That missed our marks, but beat predicting no change between like cases. For HfO₂/SiO₂ on Si(001), the HSE06 barrier for holes from Si into amorphous SiO₂, as a mean over its interfaces, is 0.61 eV (14%) under the median of 4 laboratories' measurements. For HfO₂/SiO₂ on Si(001), the HSE06 barrier for holes from amorphous HfO₂ into amorphous SiO₂, as a mean over its interfaces, is 0.54 eV (53%) under the median of 2 laboratories' measurements. For HfO₂/SiO₂ on Si(001), the HSE06 barrier for electrons from the valence edge of Si into amorphous SiO₂, as a mean over its interfaces, is 0.63 eV (15%) under the median of 2 laboratories' measurements. "}, {"for": ["25%: a dangling bond on Si, backed by two Ge and one O, with Si₀.₇₅Ge₀.₂₅"], "about": "Plane-wave PAW DFT, with waves that fade out about a cutoff of 510 eV and end at 561, the one k-point (¼, ¼, ¼) and 0.01 eV of Gaussian smearing. The meta-GGA r²SCAN and the screened hybrid HSE06 each relaxed all the atoms, at a fixed lattice. The learned potential PET-MAD proposed the forms. Each defect is in its lowest held charge, and a group such as OH is whole unless a note says otherwise. A layer's band edges are calculated apart, in the same functional on a k-mesh, and lined up by the potential at its inner atoms. They are the bulk material's, and lack a thin layer's confinement, though a monolayer's are those of the lone sheet. A crystal's have r²SCAN's shift from spin–orbit coupling, which nothing else has, and a glass's lie in the tails of its bands. Against 10 measured activation energies of H₂'s reaction with dangling bonds and of the H's loss, with zero-point terms, HSE06 was 0.35 eV off on average (16% of their size). That missed our marks, but beat predicting no change between like cases. The others' mean misses were: HISS 0.36 eV (17%), r²SCAN 0.39 eV (18%). At the Si and Ge of a channel, its barriers counted from H₂ in the gas were on average 0.33 eV too low (21%), and its energies to free an H atom 0.48 eV too high (18%). Some of the measured barriers count from H₂ dissolved in the oxide, which could move that first error by 0.1 eV (6%) either way. Those are all in Si, SiGe, SiC or SiO₂, and no other material's, passivant's or step's energy was checked. r²SCAN's anharmonic X–H stretches were on average 2.6% from 12 measured ones, some of them on free surfaces. That failed our check, as it did no better between like cases than predicting no change. Against 10 measured levels of dangling bonds at Si and SiC under SiO₂, HSE06 was 0.58 eV off on average (28% of the gap). That failed our check, as it did no better between like cases than predicting no change. On Si its +1/0 levels were on average 0.31 eV too low (28%), and its 0/−1 levels 0.13 eV too high (12%). On SiC those of a C adatom over a second-layer C, which may not be the measured centre, were 2.01 eV too high (62%). Against 46 measured levels of main-group defects in bulk crystals, placed in the middle of such stacks' channels, HSE06 gave a value for 43, and was 0.13 eV off on average (7% of the gap). That missed our marks, but beat predicting no change between like cases. Against 24 measured levels of transition metals placed likewise, HSE06 was 0.18 eV off on average (13% of the gap). That passed our check. Against 9 measured levels in insulators, which are less surely assigned, HSE06 gave a value for 7, and was 0.54 eV off on average (8% of the insulator's calculated gap), mostly too low. That missed our marks, but beat predicting no change between like cases. Against 36 measured valence offsets at insulators, HSE06 was 0.73 eV off on average (36% of their size), mostly too low. That missed our marks, but beat predicting no change between like cases. HSE06's isotropic hyperfine couplings were a median of 22% from 9 measured ones. That missed our marks, but beat predicting no change between like cases. For HfO₂/SiO₂ on Si₀.₇₅Ge₀.₂₅(001), the HSE06 barrier for holes from amorphous HfO₂ into amorphous SiO₂, as a mean over its interfaces, is 0.54 eV (53%) under the median of 2 laboratories' measurements. "}, {"for": ["50%: a dangling bond on Si, backed by one Ge, one O and one Si, with Si₀.₅Ge₀.₅"], "about": "Plane-wave PAW DFT, with waves that fade out about a cutoff of 510 eV and end at 561, the one k-point (¼, ¼, ¼) and 0.01 eV of Gaussian smearing. The meta-GGA r²SCAN and the screened hybrid HSE06 each relaxed all the atoms, at a fixed lattice. The learned potential PET-MAD proposed the forms. Each defect is in its lowest held charge, and a group such as OH is whole unless a note says otherwise. A layer's band edges are calculated apart, in the same functional on a k-mesh, and lined up by the potential at its inner atoms. They are the bulk material's, and lack a thin layer's confinement, though a monolayer's are those of the lone sheet. A crystal's have r²SCAN's shift from spin–orbit coupling, which nothing else has, and a glass's lie in the tails of its bands. Against 10 measured activation energies of H₂'s reaction with dangling bonds and of the H's loss, with zero-point terms, HSE06 was 0.35 eV off on average (16% of their size). That missed our marks, but beat predicting no change between like cases. The others' mean misses were: HISS 0.36 eV (17%), r²SCAN 0.39 eV (18%). At the Si and Ge of a channel, its barriers counted from H₂ in the gas were on average 0.33 eV too low (21%), and its energies to free an H atom 0.48 eV too high (18%). Some of the measured barriers count from H₂ dissolved in the oxide, which could move that first error by 0.1 eV (6%) either way. Those are all in Si, SiGe, SiC or SiO₂, and no other material's, passivant's or step's energy was checked. r²SCAN's anharmonic X–H stretches were on average 2.6% from 12 measured ones, some of them on free surfaces. That failed our check, as it did no better between like cases than predicting no change. Against 10 measured levels of dangling bonds at Si and SiC under SiO₂, HSE06 was 0.58 eV off on average (28% of the gap). That failed our check, as it did no better between like cases than predicting no change. On Si its +1/0 levels were on average 0.31 eV too low (28%), and its 0/−1 levels 0.13 eV too high (12%). On SiC those of a C adatom over a second-layer C, which may not be the measured centre, were 2.01 eV too high (62%). Against 46 measured levels of main-group defects in bulk crystals, placed in the middle of such stacks' channels, HSE06 gave a value for 43, and was 0.13 eV off on average (7% of the gap). That missed our marks, but beat predicting no change between like cases. Against 24 measured levels of transition metals placed likewise, HSE06 was 0.18 eV off on average (13% of the gap). That passed our check. Against 9 measured levels in insulators, which are less surely assigned, HSE06 gave a value for 7, and was 0.54 eV off on average (8% of the insulator's calculated gap), mostly too low. That missed our marks, but beat predicting no change between like cases. Against 36 measured valence offsets at insulators, HSE06 was 0.73 eV off on average (36% of their size), mostly too low. That missed our marks, but beat predicting no change between like cases. HSE06's isotropic hyperfine couplings were a median of 22% from 9 measured ones. That missed our marks, but beat predicting no change between like cases. For HfO₂/SiO₂ on Si₀.₅Ge₀.₅(001), the HSE06 barrier for holes from amorphous HfO₂ into amorphous SiO₂, as a mean over its interfaces, is 0.54 eV (53%) under the median of 2 laboratories' measurements. For HfO₂/SiO₂ on Si₀.₅Ge₀.₅(001), the HSE06 barrier for electrons from Si₀.₅Ge₀.₅ into amorphous SiO₂, as a mean over its interfaces, is 0.75 eV (24%) under one laboratory's measurement. "}], "members": [{"member": "0%: a dangling bond on Si, backed by two Si and one O, with Si", "HSE06": -0.43, "HISS": -0.4, "r²SCAN": -0.33}, {"member": "25%: a dangling bond on Si, backed by two Ge and one O, with Si₀.₇₅Ge₀.₂₅", "HSE06": -0.42, "HISS": -0.36, "r²SCAN": -0.3}, {"member": "50%: a dangling bond on Si, backed by one Ge, one O and one Si, with Si₀.₅Ge₀.₅", "HSE06": -0.41, "HISS": -0.37, "r²SCAN": -0.3}], "agreement": {"margin": 0.05, "all methods": {"on_each_member's_sign": {"agree": 3, "disagree": 0}, "on_each_pair's_order": {"agree": 0, "disagree": 0, "too_close_to_tell": 3}}, "HISS against HSE06": {"on_each_member's_sign": {"agree": 3, "disagree": 0}, "on_each_pair's_order": {"agree": 0, "disagree": 0, "too_close_to_tell": 3}, "mean_difference": 0.0433, "mean_absolute_difference_as_percent_of_the_mean_size": 10.3, "mean_absolute_difference_in_changes_between_members_as_percent_of_their_mean_size": null}, "r²SCAN against HSE06": {"on_each_member's_sign": {"agree": 3, "disagree": 0}, "on_each_pair's_order": {"agree": 0, "disagree": 0, "too_close_to_tell": 3}, "mean_difference": 0.11, "mean_absolute_difference_as_percent_of_the_mean_size": 26.2, "mean_absolute_difference_in_changes_between_members_as_percent_of_their_mean_size": null}}}]}